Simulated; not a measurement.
{"formula": "SrSe2O5", "space_group": "P-1", "property": "Seebeck coefficient against doping and temperature", "of": {"carriers": "electrons"}, "method": {"name": "Boltzmann equation at a constant relaxation time, on HSE06's bands with spin–orbit coupling, as our own script fitted them to its levels and r²SCAN's", "program": "The DFT code and BoltzTraP2 26.3.1", "known_error": "In our only tests with gaps over 1 eV in r²SCAN, on three oxides and TiCoSb, whose gaps reach 2.2 eV, it fell short of all 14 measured coefficients, typically by a third. Our checks add no k-points between the lines that a note describes, so a value can occasionally be off by several times what they show, above all where many bands cross near an edge, as in a supercell."}, "notes": ["Each mass is that of one parabolic band with as many electrons and the same conductivity or Seebeck coefficient.", "The values without an axis are for grains of all orientations side by side. In so low a symmetry the axes are the conductivity's principal ones, which are found anew at each doping and temperature.", "While one sign of carrier conducts, the coefficient depends on how the relaxation time changes with energy, and not on its length. The second set of values has scattering in proportion to the density of states, which in doped crystals missed measurements by more, nearly always falling short, and sometimes had the wrong sign.", "The highest power factor is sought among the dopings of 10¹⁷ to 10²¹ per cm³ that give the coefficient the carriers' own sign, and leave the Fermi level within 0.5 eV of the gap.", "Doping only moves the Fermi level in the static crystal's bands, which is crude at 10²¹ per cm³. Phonon drag and polarons are left out, and whether the crystal can be so doped or so heated isn't calculated.", "The remaining notes are on the crystal's structure and ground state.", "The gap in r²SCAN is typically 20 to 30% too narrow, by our tests."], "values": {"net_doping_per_cm3": [1e+18, 1e+19, 1e+20, 1e+21], "seebeck_coefficient_microvolt_per_K": {"300 K": [-636, -438, -242, -64], "600 K": [-704, -506, -308, -116], "900 K": [-739, -541, -342, -146]}, "seebeck_coefficient_with_scattering_by_density_of_states_microvolt_per_K": {"300 K": [-593, -394, -198, -28], "600 K": [-668, -470, -273, -87], "900 K": [-716, -517, -320, -130]}, "seebeck_coefficient_by_axis_microvolt_per_K": {"best conducting": {"300 K": [-629, -431, -235, -58], "600 K": [-698, -499, -301, -110], "900 K": [-736, -538, -340, -146]}, "second": {"300 K": [-641, -443, -246, -61], "600 K": [-708, -509, -312, -121], "900 K": [-742, -544, -346, -147]}, "third": {"300 K": [-683, -485, -288, -99], "600 K": [-732, -534, -335, -129], "900 K": [-747, -549, -350, -142]}}, "conductivity_over_relaxation_time_1e18_per_ohm_m_s": {"300 K": [0.011, 0.11, 1.0, 6.7], "600 K": [0.0067, 0.067, 0.65, 4.9], "900 K": [0.0047, 0.047, 0.46, 3.8]}, "conductivity_over_relaxation_time_by_axis_1e18_per_ohm_m_s": {"best conducting": {"300 K": [0.021, 0.21, 2.0, 12], "600 K": [0.013, 0.13, 1.2, 8.9], "900 K": [0.0087, 0.087, 0.85, 6.8]}, "second": {"300 K": [0.0085, 0.085, 0.82, 5.4], "600 K": [0.0054, 0.054, 0.52, 4.0], "900 K": [0.0039, 0.039, 0.38, 3.2]}, "third": {"300 K": [0.0024, 0.024, 0.25, 2.4], "600 K": [0.0021, 0.021, 0.21, 1.8], "900 K": [0.0016, 0.016, 0.16, 1.4]}}, "fermi_level_above_the_conduction_band_bottom_eV": {"300 K": [-0.14, -0.08, -0.01, 0.08], "600 K": [-0.33, -0.21, -0.09, 0.05], "900 K": [-0.54, -0.37, -0.19, 0.01]}, "conductivity_mass_in_electron_masses": {"300 K": [2.6, 2.6, 2.7, 4.2], "600 K": [4.2, 4.2, 4.4, 5.7], "900 K": [5.9, 6.0, 6.1, 7.4]}, "seebeck_mass_in_electron_masses": {"300 K": [3.0, 3.0, 3.0, 2.2], "600 K": [2.6, 2.5, 2.5, 2.1], "900 K": [2.2, 2.2, 2.2, 1.9]}, "highest_power_factor_over_relaxation_time_1e10_W_per_m_K2_s": {"300 K": 6.7, "600 K": 8.5, "900 K": 8.9}, "doping_at_that_power_factor_per_cm3": {"300 K": 2e+20, "600 K": 4e+20, "900 K": 6e+20}, "seebeck_coefficient_at_that_power_factor_microvolt_per_K": {"300 K": -179, "600 K": -191, "900 K": -194}, "gap_of_these_bands_eV": 4.74}, "structure": {"cell": {"a": 6.932, "b": 6.993, "c": 10.909, "alpha": 85.22, "beta": 81.45, "gamma": 79.67}, "sites": [["Sr", "2i", 0.1838, 0.1081, 0.2567], ["Sr", "2i", 0.3058, 0.142, 0.6079], ["Se", "2i", 0.0826, 0.6645, 0.1211], ["Se", "2i", 0.1987, 0.6607, 0.4589], ["Se", "2i", 0.3743, 0.2306, 0.9331], ["Se", "2i", 0.3822, 0.6654, 0.714], ["O", "2i", 0.0321, 0.2754, 0.4726], ["O", "2i", 0.038, 0.7887, 0.2513], ["O", "2i", 0.1629, 0.402, 0.877], ["O", "2i", 0.1852, 0.8385, 0.7339], ["O", "2i", 0.1973, 0.4472, 0.1645], ["O", "2i", 0.2598, 0.0683, 0.0199], ["O", "2i", 0.2928, 0.8673, 0.4459], ["O", "2i", 0.3163, 0.528, 0.5956], ["O", "2i", 0.4495, 0.212, 0.3691], ["O", "2i", 0.4696, 0.1297, 0.7991]], "relaxed_in": "r²SCAN", "starting_structure": "a calculated one from the Materials Project"}, "ground_state": {"method": "r²SCAN", "program": "dft", "energy_above_hull_meV_per_atom": 0, "magnetic_order": "none"}, "notes_on_the_results": {"notes": ["The bands are r²SCAN's, corrected by a fit to HSE06's own levels at 36 k-points. Near the edges the fit misses a point that is left out of it by about 6 meV, on average.", "The bands have a gap of 4.74 eV, against a gap of 3.76 eV in r²SCAN with spin–orbit coupling.", "Within 0.3 eV of their bottom, the conduction bands have minima at the zone-boundary point k = (0, 0, 0.5) (one valley) and at the zone-boundary point k = (0, 0.5, 0.5) (one valley, 0.13 eV higher). Here k is in the reciprocal axes of the conventional cell. Valleys with a barrier of under 15 meV between them count as one. Where two bands cross, the interpolation can make the crossing look like a valley.", "The sums count the calculated bands' states within 1.2 eV of the band edges, with BoltzTraP2's limit on the Fermi function's argument (fd._FD_XMAX) set to 60. For the second set, our script finds the mean squared velocity at each energy in bins of 0.005 meV, on up to eight randomly shifted k-meshes.", "BoltzTraP2 interpolated the bands from 381 k-points that symmetry leaves distinct, and misses further points near the edges by about 1 meV. The crystal's lattice planes lie up to 10.8 Å apart, so each k-point near a band edge was put on a line of 12 across the zone, at right angles to those planes. As a check, the sums were repeated with lines of half as many, and with a Fourier series that is smoother from one line to the next, each time with other random shifts. That changes the given tables of Seebeck coefficients and conductivities by 1% or less, with a coefficient's size taken as at least 86 μV/K and at most 500."]}, "run_times": {"this_property": ["r²SCAN+SOC single point with band energies, 5 runs (32 atoms, 24 k-points): from 36 s (bands at 6 k-points) to 90 s (bands at 46 k-points) on 16 vCPUs (AMD EPYC), summing to 5.3 min.", "Gaussian-process model of a hybrid's correction to the bands, 3 runs: 1 to 2 s each on 4 vCPUs (AMD EPYC), summing to 4 s.", "HSE06+SOC single point with band energies, 5 runs (32 atoms, 8 k-points, bands at 6 k-points, light settings): 1.7 to 2.0 min each on 32 vCPUs (AMD EPYC), summing to 9.3 min.", "r²SCAN+SOC single point with band energies, 5 runs (32 atoms, 24 k-points): from 2.5 min to 4.5 min (both of those: bands at 55 k-points) on 16 vCPUs (Intel Xeon), summing to 18 min.", "BoltzTraP2, band interpolation and Boltzmann transport, 3 runs (32 atoms, 18 bands): from 14 s (192 irreducible k-points) to 16 s (381 irreducible k-points) on 4 vCPUs (AMD EPYC), summing to 46 s.", "BoltzTraP2, band interpolation and search for valleys (32 atoms, 18 bands, 114 irreducible k-points): 3 s on 4 vCPUs (AMD EPYC).", "Together these used 11 vCPU-hours."]}}